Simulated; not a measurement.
{"formula": "Rb3AgPu2O9", "space_group": "P-3m1", "property": "magnetic ground state among collinear orders", "method": {"name": "r²SCAN+U (U = 1 eV on Pu)", "program": "dft", "known_error": "Our tests don't give its error for the magnetic order of a compound of Np or Pu, and it can choose the wrong order, or give one to a crystal that really has none."}, "notes": ["The moments are spins alone, and a site's is that within a sphere whose radius is about 0.4 of its atom's shortest bond.", "A label such as O2 counts that element's sites, in the structure's order.", "The values with spin–orbit coupling rest on a further run, with no atom moved and the spins started along c. All the others leave it out. A small change in an actinide's spin doesn't show that the coupling matters little.", "The moments on plutonium are the spins alone, without the orbital moment, which opposes the spin and is usually as large or larger. The real moments on plutonium, and their order, may be quite different, or they may vanish.", "With spin–orbit coupling a gap in r²SCAN+U is usually too narrow, so it needn't be nearer the real one than the gap without."], "caution": "Some of these results are doubtful; see the notes after them.", "values": {"magnetic_order": "antiferromagnetic", "kind_of_order_is_decided_in_this_method": true, "net_moment_μB_per_formula_unit": 0.0, "site_moments_μB": {"Pu": [1.41, -1.41], "O2": [0.12, -0.12]}, "with_spin_orbit": {"sizes_of_spin_moments_μB": {"Pu": 1.28}}, "without_it_on_the_same_k_points": {"sizes_of_spin_moments_μB": {"Pu": 1.41}}, "list_of_orders": [{"order": "the ground state's order (spins opposed in all of the Pu–Pu pairs at 4.25 Å and all at 6.17 Å)", "energy_meV_per_magnetic_atom": -44}, {"order": "spins opposed in all of the Pu–Pu pairs at 4.25 Å and none at 6.17 Å", "energy_meV_per_magnetic_atom": -34}, {"order": "spins opposed in 2/3 of the Pu–Pu pairs at 4.25 Å and 1/3 at 6.17 Å", "energy_meV_per_magnetic_atom": -33}, {"order": "spins opposed in 2/3 of the Pu–Pu pairs at 4.25 Å and 2/3 at 6.17 Å", "energy_meV_per_magnetic_atom": -33}, {"order": "parallel spins", "energy_meV_per_magnetic_atom": 0}]}, "structure": {"cell": {"a": 6.056, "c": 7.499}, "sites": [["Rb", "1a", 0, 0, 0], ["Rb", "2d", "1/3", "2/3", 0.3491], ["Ag", "1b", 0, 0, 0.5], ["Pu", "2d", "1/3", "2/3", 0.8393], ["O", "3e", 0.5, 0, 0], ["O", "6i", 0.1827, 0.8173, 0.6917]], "relaxed_in": "r²SCAN+U (U = 1 eV on Pu)", "starting_structure": "a calculated one from the Alexandria database"}, "ground_state": {"method": "r²SCAN+U", "program": "dft", "energy_above_hull_meV_per_atom": 68}, "notes_on_the_results": {"notes": ["By their coarse meshes of k-points, the list's energies can be several meV off.", "Spins are opposed in all of the Pu–Pu pairs at 4.25 Å and in none at 6.06 Å. The spins form alternating (001) layers, 2.4 to 5.1 Å apart. The pairs that O bridges at over 140° are Pu–O–Pu at 4.25 Å (180°), all opposed.", "This is the lowest state found from nine collinear starts. The list's distances and energies, per Pu, are from rougher runs with fewer k-points, on the structure relaxed from parallel spins. With the full k-points, and relaxed only where that promised a gain, this state lies 44 meV per Pu below parallel spins. Relaxing this order promised next to no gain, so its structure is the one to which the parallel start relaxed. The list leaves out further states, from −22 up.", "The electrons with a U may settle in several states, and this is the lowest that a search found in this cell."]}}